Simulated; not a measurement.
{"formula": "La4FeOS6", "space_group": "P6_3mc", "property": "relaxed structure and formation energy", "method": {"name": "r²SCAN", "program": "dft", "known_error": "On compounds other than oxides and halides in our tests, it missed measured formation enthalpies by 0.06 eV per atom and volumes by 1.6% on average. Its competing phases and elements may have used any of our builds. Put on one zero, their energies agreed within 0.13 meV per atom in nine of ten, but about one magnetic run in fifty ended in another state."}, "notes": ["DFT took every step of the relaxation. No distortion of lower symmetry was looked for, except any that an order of spins or orbitals brings, so the crystal may be unstable against one.", "The hull is built from a list of measured and predicted phases of these elements, in the same method. Most of those were relaxed by a learned potential and then loosely by DFT, which in a few left the potential's cell as it was.", "In our tests the cohesive energies of 22 transition metals missed by 0.4 eV per atom on average, and a compound carries its elements' errors in proportion.", "A label such as La1 counts that element's sites, in the structure's order.", "r²SCAN can choose the wrong magnetic order, or give one to a crystal that really has none."], "caution": "Some of these results are doubtful; see the notes after them.", "values": {"formation_energy_eV_per_atom": -2.362, "energy_above_hull_meV_per_atom": 32, "cohesive_energy_eV_per_atom": 5.78, "band_gap_eV": 0.78, "gap_is_direct": false, "least_direct_gap_eV": 0.83, "density_g_per_cm3": 5.12, "volume_Å3_per_atom": 22.18, "magnetic_order": "ferromagnetic", "kind_of_order_is_decided_in_this_method": false, "net_moment_μB_per_formula_unit": 4.0, "dimensions_of_bonding": 3, "is_polar": true, "nearest_neighbours_Å": {"La–O": 2.35, "Fe–S": 2.45, "La–S": 2.84}, "neighbours": {"La1": "1 O at 2.35 Å and 9 S (3 at 2.84, 3 at 3.54 and 3 at 3.64 Å)", "La2": "1 O at 2.39 Å, 7 S at 2.91 to 3.24 Å and 1 Fe at 3.47 Å", "Fe": "6 S (3 at 2.45 and 3 at 2.77 Å), 2 Fe at 3.41 Å and 3 La at 3.47 Å [FeS₆ octahedron, uneven bonds, angles 76 to 98°]", "O": "4 La (1 at 2.35 and 3 at 2.39 Å)", "S1": "2 Fe at 2.45 and 2.77 Å and 4 La (2 at 2.91, 1 at 2.99 and 1 at 3.54 Å)", "S2": "5 La (1 at 2.84, 2 at 2.95 and 2 at 3.24 Å)"}, "shortest_distances_of_other_pairs_Å": {"La–La": 3.89}, "lowest_mixture_of_other_formulas": [{"formula": "La10OS14", "space_group": "I4_1/acd", "share_of_atoms": 0.521, "formation_energy_eV_per_atom": -2.622, "structure_is_from": "the Materials Project"}, {"formula": "La2OS2", "space_group": "P2_1/c", "share_of_atoms": 0.312, "formation_energy_eV_per_atom": -2.997, "structure_is_from": "the Materials Project"}, {"formula": "FeS", "space_group": "P4/nmm", "share_of_atoms": 0.167, "formation_energy_eV_per_atom": -0.55, "structure_is_from": "the Materials Project"}], "energy_above_that_mixture_meV_per_atom": 32}, "structure": {"cell": {"a": 9.49, "c": 6.824}, "sites": [["La", "2b", "1/3", "2/3", 0], ["La", "6c", 0.1967, 0.8033, 0.466], ["Fe", "2a", 0, 0, 0.2824], ["O", "2b", "1/3", "2/3", 0.3449], ["S", "6c", 0.1198, 0.8802, 0.0683], ["S", "6c", 0.4698, 0.5302, 0.7458]], "relaxed_in": "r²SCAN", "before_relaxation": {"source": "a guess, made by putting other elements into a known structure and scaling its cell", "space_group": "P6_3mc", "cell": {"a": 9.401, "c": 6.77}, "sites": [["La", "2b", "1/3", "2/3", 0], ["La", "6c", 0.1974, 0.8026, 0.4675], ["Fe", "2a", 0, 0, 0.2848], ["O", "2b", "1/3", "2/3", 0.3468], ["S", "6c", 0.1248, 0.8752, 0.065], ["S", "6c", 0.4706, 0.5294, 0.7453]]}}, "notes_on_the_results": {"notes": ["Through its 1 O and 9 S, La1 shares faces with 9 La, edges with 3 La, and corners with 6 La and 6 Fe. Through its 1 O and 7 S, La2 shares faces with 5 La and 1 Fe, edges with 5 La and 1 Fe, and corners with 6 La and 1 Fe. Through its 6 S, Fe shares faces with 3 La and 2 Fe, edges with 3 La, and corners with 9 La.", "Started from a learned potential's guess instead, DFT ends with 8 of the 24 atoms over 0.15 Å from the places that are given, by up to 0.92 Å for Fe, in a cell that is strained by up to 3%, and with other spins. That is 12 meV higher for all 24 atoms together.", "The formation energy is relative to double hcp La, ferromagnetic bcc Fe, O₂ molecules and orthorhombic S₈.", "Another structure of this formula, one built by analogy with a form of Nd₄FeOS₆, in space group P3m1, lies 5 meV per atom below the crystal. That structure has a formation energy of −2.367 eV per atom and 22.8 Å³ per atom, and is listed with 24 atoms in its primitive cell. On its own mesh of k-points, that structure's gap is 0.5 eV in r²SCAN (a full calculation may find another magnetic order, and a gap that differs by about 1 eV).", "The magnetic order is undecided, since an order that lay near or below parallel spins in rougher runs has no final run on this structure.", "A distortion to a lower symmetry strains the crystal by up to 1.0% and shifts atoms by up to 0.09 Å, which is averaged out in the structure that is given. Before that averaging, half of Fe has 6 S at 2.43 to 2.84 Å and half has 6 S at 2.41 to 2.94 Å.", "The band gap is indirect, from L to M. Both edges of the gap belong to the minority spin. The least direct gap within one spin lies at M.", "Without a U, the gap in r²SCAN of a compound with moments on an open d shell can be several times too narrow."]}, "run_times": {"relaxation_and_ground_state": ["The learned potential PET-OMat, first guess at the structure, which DFT may not use (24 atoms): 27 s on 4 vCPUs (AMD EPYC).", "r²SCAN single point, 4 runs (24 atoms, 36 k-points): from 24 s (light settings) to 39 s (spin-polarised) on 4 vCPUs (AMD EPYC), summing to 2.2 min.", "r²SCAN single point, 22 runs: from 12 s (24 atoms, 45 k-points, spin-polarised, light settings) to 2.8 min (48 atoms, 108 k-points, spin-polarised, light settings) on 16 vCPUs, summing to 20 min.", "r²SCAN relaxation, 7 runs (spin-polarised): from 22 s (24 atoms, 45 k-points, 6 steps) to 5.8 min (48 atoms, 24 k-points, 11 steps) on 16 vCPUs (AMD EPYC), summing to 16 min.", "r²SCAN single point, 2 runs (24 atoms, spin-polarised): 71 s (45 k-points, light settings) and 84 s (36 k-points) on 4 vCPUs (AMD EPYC).", "r²SCAN single point, 6 runs (spin-polarised): from 59 s (24 atoms, 150 k-points, light settings) to 4.8 min (48 atoms, 108 k-points, light settings) on 16 vCPUs (AMD EPYC), summing to 11 min.", "r²SCAN relaxation, 2 runs (24 atoms, spin-polarised): 3.1 min (36 k-points, 7 steps) and 3.5 min (96 k-points, 6 steps) on 16 vCPUs (AMD EPYC).", "r²SCAN single point with band energies, 2 runs (24 atoms, 80 k-points, spin-polarised): 1.9 min (bands at 47 k-points) and 2.7 min (bands at 107 k-points) on 16 vCPUs (AMD EPYC).", "Together these used 16 vCPU-hours."]}}